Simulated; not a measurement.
{"material": "CuAu(101) on TiO₂(001) (anatase structure)", "family": "metal films on oxides and halides", "design": {"metal": "CuAu(101)", "substrate": "anatase(001)"}, "interface": "CuAu(101) on TiO₂(001) (anatase structure)", "metal_structure": "L1₀", "model": "A clean film on a clean face, at 0 K. It is strained to a common cell with at least six of its atoms to a layer, and never to a smaller one or a multiple of that, even where the two lattices match, so it usually meets the face at many different sites. The work of adhesion is the work to part them, or twice the metal's surface energy if that is less. The contact angle follows from it by the Young–Dupré equation.", "method": "r²SCAN+rVV10 with PAW at 450 eV, in the DFT code. The learned potential PET-MAD searched for the face's reconstruction and the film's placing, and DFT relaxed the lowest that it found, with the ceramic's lower half held and the film's outer layers rigid. There is no dipole correction. Each material's crystal and surface energy, and an insulator's band edges, were calculated once beforehand, and aren't among this design's timed runs.", "check_against_measurements": {"summary": "The work of adhesion was compared with published wetting, mostly read at second hand (Harding 1970, Ogino 1973, Li 1992, Gladkikh 2015, and others). Nearly all is of liquid drops, whose works were divided by 0.78, the median ratio of the liquids' measured tensions to the calculated surface energies. On 46 pairs, changes were 0.73 J/m² off, against 0.84 for predicting none, but changes of substrate alone were no better than predicting none, and Fe, Co and Ni on silica came out about 1 J/m² too low. So the least change is supported only for a change of metal. A single contact angle, fitted to all pairs, does better, at 0.60. Pairs that reacted in the laboratory were left out, though some are allowed here, such as Ti on MgO. The angle was not scored, and the height and the barrier are unchecked. Three pairs that were found later, on Y₂O₃ and BaTiO₃, were missed by 0.4 to 0.6 J/m², and leave those figures nearly as they are. Only 16 of the listed crystals were compared, so the rest are unchecked, as are films of Sb, Bi and compounds.", "properties": {"work of adhesion": {"bar": "missed, with an error in a change of 0.73 J/m² where at most 0.45 was allowed, and 73% of signs right where 80% were needed", "least_change_taken_as_resolved": "0.8 J/m²"}}, "failed": {"a work of adhesion's change between two substrates": "an error in a change of 0.68 J/m², against a bar of 0.45 and 0.60 for predicting no change"}}, "known_limit": "The work to part is the strained film's, while the metal's surface energy is the unstrained one. The contact angle, the cap on the work of adhesion and any interface energy therefore mix the two, and may be biased where the strain changes the film's area by over 5%, as it does in this cell. The size of that bias wasn't calculated.", "warnings": ["A barrier below about 1 eV may be no barrier at all, since r²SCAN's Fermi level stops near its own conduction edge, which lies up to 0.8 eV below HSE06's.", "There is no Hubbard U, and no spin unless the metal is a magnet, so electrons that pass to the oxide's cations are poorly described.", "The film is perfectly ordered, and none of its elements is let gather at a face. Its contact angle is only formal."], "work_of_adhesion_J_per_m2": 0.84, "work_to_part_J_per_m2": 0.84, "work_to_part_before_sides_relax_J_per_m2": 1.21, "work_to_part_by_PET_MAD_J_per_m2": 0.55, "given_back_as_sides_relax_J_per_m2": {"film": 0.1, "ceramic": 0.27}, "contact_angle_degrees": 114, "metal_surface_energy_J_per_m2": 1.41, "ceramic_surface_energy_mean_of_both_faces_J_per_m2": 1.35, "first_layer_above_highest_ceramic_atom_angstrom": 1.59, "first_layer_to_nearest_ceramic_atom": {"Au–O": {"least_angstrom": 2.66, "mean_angstrom": 3.01, "film_atoms": 7, "film_atoms_near_the_least": 4, "near_means_within_angstrom": 0.35}, "Au–Ti": {"least_angstrom": 2.94, "mean_angstrom": 3.28, "film_atoms": 7, "film_atoms_near_the_least": 4, "near_means_within_angstrom": 0.35}, "Cu–O": {"least_angstrom": 1.97, "mean_angstrom": 2.42, "film_atoms": 7, "film_atoms_near_the_least": 4, "near_means_within_angstrom": 0.35}, "Cu–Ti": {"least_angstrom": 2.91, "mean_angstrom": 3.23, "film_atoms": 7, "film_atoms_near_the_least": 4, "near_means_within_angstrom": 0.35}}, "in_the_top_angstrom_of_a_cell_of_the_bare_face": "2 O and 1 Ti", "area_angstrom2": 85.5, "film_principal_strains": [-0.0025, -0.0509], "angle_as_laid_between_film_shortest_in_plane_bond_and_face_shortest_repeat_degrees": 18.4, "k_mesh": [5, 2, 1], "electron_barrier_with_HSE06_edges_eV": 0.26, "ceramic_HSE06_gap_on_its_mesh_eV": 3.67, "barrier_range_over_the_middle_atoms_eV": 0.34, "barrier_definition": "The bulk's HSE06 conduction edge, lined up on the electrostatic potential at the slab's middle atoms, less the slab's r²SCAN+rVV10 Fermi level. The range is the span of those atoms' line-ups. That span is between single sites of a thin, relaxed slab, and isn't the mean's error. In 173 test designs the innermost atoms alone moved the mean by at most about 0.25 eV.", "bulk_HSE06_and_r2SCAN_edges_seconds_on_16_CPUs": 140, "crystals": ["CuAu is indexed in P4/mmm, with a = 2.845 Å, c = 3.533 Å, as DFT relaxed it. It started from the Crystallography Open Database's entry 9004223, which PET-MAD relaxed first."], "structure_relaxed_by_PET_MAD": {"cell_angstrom": [[3.776, 3.776, 0.0], [-11.327, 11.327, 0.0], [0.0, 0.0, 28.393]], "elements": ["O", "O", "O", "O", "O", "O", "Ti", "Ti", "Ti", "Ti", "Ti", "Ti", "O", "O", "O", "O", "O", "O", "O", "O", "O", "O", "O", "O", "Ti", "Ti", "Ti", "Ti", "Ti", "Ti", "O", "O", "O", "O", "O", "O", "O", "O", "O", "O", "O", "O", "Ti", "Ti", "Ti", "Ti", "Ti", "Ti", "O", "O", "O", "O", "O", "O", "O", "O", "O", "O", "O", "O", "Ti", "Ti", "Ti", "Ti", "Ti", "Ti", "O", "O", "O", "O", "O", "O", "Cu", "Cu", "Cu", "Cu", "Cu", "Cu", "Cu", "Au", "Au", "Au", "Au", "Au", "Au", "Au", "Cu", "Cu", "Cu", "Cu", "Cu", "Cu", "Cu", "Au", "Au", "Au", "Au", "Au", "Au", "Au", "Cu", "Cu", "Cu", "Cu", "Cu", "Cu", "Cu", "Au", "Au", "Au", "Au", "Au", "Au", "Au", "Cu", "Cu", "Cu", "Cu", "Cu", "Cu", "Cu", "Au", "Au", "Au", "Au", "Au", "Au", "Au"], "positions_angstrom": [[-7.55, 9.238, 5.5], [-7.55, 13.013, 5.5], [-3.775, 5.462, 5.5], [-3.775, 9.238, 5.5], [0.001, 1.686, 5.5], [0.001, 5.462, 5.5], [-7.551, 7.588, 6.056], [-7.551, 11.364, 6.056], [-3.775, 3.813, 6.056], [-3.775, 7.588, 6.056], [0.001, 0.037, 6.056], [0.001, 3.813, 6.056], [-5.663, 7.357, 6.418], [-5.663, 11.133, 6.418], [-1.887, 3.582, 6.418], [-1.887, 7.357, 6.418], [-9.439, 11.133, 6.418], [1.888, 3.582, 6.418], [-7.551, 7.643, 7.98], [-7.551, 11.419, 7.98], [-3.775, 3.867, 7.98], [-3.775, 7.643, 7.98], [0.0, 0.092, 7.98], [0.0, 3.867, 7.98], [-5.662, 7.518, 8.373], [-5.662, 11.294, 8.373], [-1.887, 3.743, 8.373], [-1.887, 7.518, 8.373], [-9.438, 11.294, 8.373], [1.889, 3.743, 8.373], [-5.664, 9.439, 8.784], [-9.439, 9.439, 8.784], [-1.888, 5.664, 8.784], [-5.664, 5.664, 8.784], [1.888, 1.888, 8.784], [-1.888, 1.888, 8.784], [-5.591, 7.564, 10.39], [-5.63, 11.352, 10.382], [-1.968, 3.753, 10.362], [-2.006, 7.534, 10.388], [-9.362, 11.331, 10.367], [1.916, 3.764, 10.366], [-5.614, 9.41, 10.761], [-5.585, 13.202, 10.76], [-2.005, 5.628, 10.757], [-1.929, 9.4, 10.765], [-9.376, 13.196, 10.739], [1.867, 5.641, 10.73], [-7.472, 9.539, 11.243], [-7.48, 13.28, 11.17], [-3.866, 5.609, 11.203], [-3.778, 9.663, 11.197], [0.024, 1.904, 11.11], [-0.055, 5.606, 11.105], [-5.584, 9.36, 12.817], [-5.59, 13.331, 12.759], [-1.956, 5.372, 12.695], [-2.002, 9.186, 12.787], [-9.386, 13.165, 12.716], [1.877, 5.546, 12.678], [-7.501, 9.675, 13.183], [-7.503, 13.36, 13.09], [-3.853, 5.14, 13.17], [-3.78, 9.783, 13.185], [0.009, 1.85, 12.993], [-0.049, 5.404, 12.983], [-3.797, 11.479, 13.655], [-7.386, 11.44, 13.688], [-0.085, 7.153, 13.671], [-3.845, 6.343, 14.478], [-7.534, 15.132, 13.538], [0.006, 3.632, 13.546], [-4.202, 11.197, 15.72], [-12.815, 21.918, 15.893], [-3.25, 15.436, 15.703], [-8.603, 16.49, 16.171], [-5.911, 15.968, 16.122], [-11.276, 17.011, 16.174], [-10.206, 21.349, 16.07], [-5.089, 13.541, 16.105], [-2.346, 13.057, 16.06], [-7.779, 14.069, 16.121], [-9.406, 18.9, 16.143], [-6.703, 18.371, 16.088], [-12.147, 19.392, 16.285], [-14.768, 20.124, 15.932], [-3.719, 13.224, 18.403], [-12.37, 24.02, 18.388], [-6.429, 13.75, 18.422], [-8.072, 18.594, 18.398], [-5.387, 18.047, 18.381], [-10.754, 19.145, 18.452], [-13.545, 19.697, 18.422], [-5.62, 11.338, 18.162], [-14.272, 22.136, 18.209], [-4.522, 15.622, 18.349], [-9.972, 16.69, 18.441], [-7.256, 16.146, 18.425], [-8.919, 21.029, 18.392], [-11.619, 21.568, 18.364], [-4.365, 10.731, 20.677], [-12.995, 21.519, 20.677], [-3.287, 15.046, 20.677], [-8.68, 16.125, 20.677], [-5.984, 15.585, 20.677], [-7.602, 20.44, 20.677], [-10.298, 20.979, 20.677], [-5.174, 13.158, 20.677], [-2.478, 12.619, 20.677], [-7.871, 13.698, 20.677], [-9.49, 18.552, 20.677], [-6.793, 18.013, 20.677], [-12.186, 19.091, 20.677], [-11.108, 23.406, 20.677], [-3.941, 12.429, 22.893], [-12.571, 23.216, 22.893], [-6.638, 12.968, 22.893], [-8.256, 17.822, 22.893], [-5.559, 17.283, 22.893], [-10.953, 18.362, 22.893], [-9.874, 22.677, 22.893], [-2.053, 14.316, 22.893], [-14.459, 21.328, 22.893], [-4.75, 14.856, 22.893], [-10.144, 15.935, 22.893], [-7.447, 15.395, 22.893], [-9.065, 20.25, 22.893], [-11.762, 20.789, 22.893]]}, "structure_relaxed_by_DFT": {"cell_angstrom": [[3.776, 3.776, 0.0], [-11.327, 11.327, 0.0], [0.0, 0.0, 28.393]], "elements": ["O", "O", "O", "O", "O", "O", "Ti", "Ti", "Ti", "Ti", "Ti", "Ti", "O", "O", "O", "O", "O", "O", "O", "O", "O", "O", "O", "O", "Ti", "Ti", "Ti", "Ti", "Ti", "Ti", "O", "O", "O", "O", "O", "O", "O", "O", "O", "O", "O", "O", "Ti", "Ti", "Ti", "Ti", "Ti", "Ti", "O", "O", "O", "O", "O", "O", "O", "O", "O", "O", "O", "O", "Ti", "Ti", "Ti", "Ti", "Ti", "Ti", "O", "O", "O", "O", "O", "O", "Cu", "Cu", "Cu", "Cu", "Cu", "Cu", "Cu", "Au", "Au", "Au", "Au", "Au", "Au", "Au", "Cu", "Cu", "Cu", "Cu", "Cu", "Cu", "Cu", "Au", "Au", "Au", "Au", "Au", "Au", "Au", "Cu", "Cu", "Cu", "Cu", "Cu", "Cu", "Cu", "Au", "Au", "Au", "Au", "Au", "Au", "Au", "Cu", "Cu", "Cu", "Cu", "Cu", "Cu", "Cu", "Au", "Au", "Au", "Au", "Au", "Au", "Au"], "positions_angstrom": [[-7.55, 9.238, 5.5], [-7.55, 13.013, 5.5], [-3.775, 5.462, 5.5], [-3.775, 9.238, 5.5], [0.001, 1.686, 5.5], [0.001, 5.462, 5.5], [-7.551, 7.588, 6.056], [-7.551, 11.364, 6.056], [-3.775, 3.813, 6.056], [-3.775, 7.588, 6.056], [0.001, 0.037, 6.056], [0.001, 3.813, 6.056], [-5.663, 7.357, 6.418], [-5.663, 11.133, 6.418], [-1.887, 3.582, 6.418], [-1.887, 7.357, 6.418], [-9.439, 11.133, 6.418], [1.888, 3.582, 6.418], [-7.551, 7.643, 7.98], [-7.551, 11.419, 7.98], [-3.775, 3.867, 7.98], [-3.775, 7.643, 7.98], [0.0, 0.092, 7.98], [0.0, 3.867, 7.98], [-5.662, 7.518, 8.373], [-5.662, 11.294, 8.373], [-1.887, 3.743, 8.373], [-1.887, 7.518, 8.373], [-9.438, 11.294, 8.373], [1.889, 3.743, 8.373], [-5.664, 9.439, 8.784], [-9.439, 9.439, 8.784], [-1.888, 5.664, 8.784], [-5.664, 5.664, 8.784], [1.888, 1.888, 8.784], [-1.888, 1.888, 8.784], [-5.621, 7.554, 10.378], [-5.643, 11.341, 10.372], [-1.928, 3.754, 10.346], [-1.994, 7.531, 10.37], [-9.358, 11.328, 10.354], [1.921, 3.765, 10.358], [-5.629, 9.424, 10.779], [-5.59, 13.21, 10.782], [-1.991, 5.642, 10.764], [-1.942, 9.418, 10.775], [-9.358, 13.201, 10.762], [1.89, 5.65, 10.747], [-7.493, 9.498, 11.257], [-7.482, 13.268, 11.195], [-3.852, 5.592, 11.19], [-3.79, 9.59, 11.196], [0.037, 1.893, 11.129], [-0.036, 5.633, 11.115], [-5.602, 9.371, 12.81], [-5.598, 13.351, 12.767], [-1.942, 5.378, 12.692], [-1.992, 9.194, 12.765], [-9.379, 13.182, 12.726], [1.89, 5.603, 12.689], [-7.508, 9.672, 13.216], [-7.502, 13.386, 13.14], [-3.843, 5.152, 13.14], [-3.782, 9.75, 13.2], [0.022, 1.88, 13.018], [-0.038, 5.439, 12.989], [-3.793, 11.446, 13.647], [-7.38, 11.448, 13.656], [-0.104, 7.173, 13.702], [-3.851, 6.397, 14.402], [-7.528, 15.166, 13.551], [0.05, 3.671, 13.529], [-4.207, 11.231, 15.673], [-12.816, 21.974, 15.787], [-3.261, 15.45, 15.635], [-8.623, 16.508, 16.063], [-5.959, 15.978, 16.001], [-11.268, 17.078, 16.072], [-10.153, 21.41, 15.921], [-5.099, 13.559, 16.086], [-2.354, 13.103, 16.08], [-7.802, 14.056, 16.1], [-9.397, 18.952, 16.163], [-6.718, 18.399, 16.045], [-12.13, 19.487, 16.282], [-14.77, 20.168, 15.976], [-3.704, 13.339, 18.385], [-12.332, 24.145, 18.385], [-6.415, 13.855, 18.386], [-8.031, 18.711, 18.385], [-5.378, 18.158, 18.355], [-10.738, 19.268, 18.438], [-13.511, 19.832, 18.414], [-5.614, 11.434, 18.16], [-14.245, 22.258, 18.133], [-4.53, 15.72, 18.252], [-9.956, 16.799, 18.339], [-7.253, 16.237, 18.319], [-8.905, 21.135, 18.282], [-11.588, 21.691, 18.229], [-4.382, 10.653, 20.586], [-13.012, 21.44, 20.586], [-3.303, 14.968, 20.586], [-8.697, 16.047, 20.586], [-6.0, 15.507, 20.586], [-7.618, 20.362, 20.586], [-10.315, 20.901, 20.586], [-5.191, 13.08, 20.586], [-2.494, 12.541, 20.586], [-7.888, 13.619, 20.586], [-9.506, 18.474, 20.586], [-6.809, 17.934, 20.586], [-12.203, 19.013, 20.586], [-11.124, 23.328, 20.586], [-3.958, 12.35, 22.802], [-12.588, 23.138, 22.802], [-6.655, 12.89, 22.802], [-8.273, 17.744, 22.802], [-5.576, 17.205, 22.802], [-10.97, 18.284, 22.802], [-9.891, 22.599, 22.802], [-2.07, 14.238, 22.802], [-14.476, 21.25, 22.802], [-4.767, 14.778, 22.802], [-10.161, 15.856, 22.802], [-7.464, 15.317, 22.802], [-9.082, 20.172, 22.802], [-11.779, 20.711, 22.802]]}, "run_times": ["search of a film's placings with PET-MAD (128 atoms): 170 s on 16 vCPUs (AMD EPYC).", "r²SCAN+rVV10 relaxation of a slab, 5 runs (56 to 128 atoms): 36 to 552 s each on 16 vCPUs (AMD EPYC, Intel Xeon).", "r²SCAN+rVV10 levels of a slab (128 atoms): 179 s on 16 vCPUs (Intel Xeon)."]}